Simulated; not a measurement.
{"formula": "Al2GeO5", "space_group": "Pnnm", "property": "infrared spectrum", "method": {"name": "r²SCAN, from the harmonic vibrations at Γ and the Born charges", "program": "dft", "known_error": "In our tests of r²SCAN on 200 measured infrared and Raman lines of 41 crystals, half of the frequencies were within 1.6% and nine in ten within 7%, soft ones worst, but no intensity was compared with a measurement."}, "notes": ["By symmetry, the optical modes are 14Ag + 14B1g + 10B2g + 10B3g, seen in Raman spectra alone; 8B1u + 14B2u + 14B3u, seen in infrared spectra alone; and 9Au, seen in neither.", "The lines are at their harmonic, transverse frequencies, and a negative one is imaginary. Stability away from Γ wasn't calculated. Intensities are areas, averaged over directions and for a mole of the formula as it's written. A relative one has the largest as 100, and is null where symmetry forbids the line. Brackets give the direction of the field that is absorbed. Only the main shares of the kinetic energy are given. A line with no motion named may still stretch bonds.", "The remaining notes are on the crystal's structure and ground state.", "The gap in r²SCAN is typically 20 to 30% too narrow, by our tests."], "caution": "Some of these results are doubtful; see the notes after them.", "values": {"infrared_active_lines": 36, "strongest_line_cm-1": 550, "its_intensity_km_per_mol": 977, "total_intensity_km_per_mol": 5664, "highest_polar_longitudinal_frequency_cm-1": 937, "lines": [{"frequency_cm-1": -26, "symmetry": "B3g", "relative_intensity": null, "raman_active": true, "kinetic_energy": "O 82%, Ge 16%"}, {"frequency_cm-1": 130, "symmetry": "B1u (∥ c)", "relative_intensity": 0, "raman_active": false, "kinetic_energy": "O 90%"}, {"frequency_cm-1": 139, "symmetry": "B2g", "relative_intensity": null, "raman_active": true, "kinetic_energy": "Ge 58%, Al 21%, O 20%"}, {"frequency_cm-1": 158, "symmetry": "B2u (∥ b)", "relative_intensity": 0, "raman_active": false, "kinetic_energy": "Ge 57%, Al 23%, O 21%"}, {"frequency_cm-1": 162, "symmetry": "Au", "relative_intensity": null, "raman_active": false, "kinetic_energy": "Ge 47%, O 31%, Al 22%"}, {"frequency_cm-1": 166, "symmetry": "B3g", "relative_intensity": null, "raman_active": true, "kinetic_energy": "Ge 44%, O 42%"}, {"frequency_cm-1": 172, "symmetry": "B3u (∥ a)", "relative_intensity": 0, "raman_active": false, "kinetic_energy": "Ge 49%, Al 27%, O 24%"}, {"frequency_cm-1": 180, "symmetry": "B2g", "relative_intensity": null, "raman_active": true, "kinetic_energy": "O 63%, Al 37%"}, {"frequency_cm-1": 196, "symmetry": "Ag", "relative_intensity": null, "raman_active": true, "kinetic_energy": "Ge 70%, O 25%"}, {"frequency_cm-1": 206, "symmetry": "B3u (∥ a)", "relative_intensity": 1, "raman_active": false, "kinetic_energy": "Ge 35%, Al 35%, O 30%"}, {"frequency_cm-1": 209, "symmetry": "B2u (∥ b)", "relative_intensity": 0, "raman_active": false, "kinetic_energy": "O 59%, Al 33%"}, {"frequency_cm-1": 211, "symmetry": "B1g", "relative_intensity": null, "raman_active": true, "kinetic_energy": "Ge 62%, O 36%"}, {"frequency_cm-1": 211, "symmetry": "B3g", "relative_intensity": null, "raman_active": true, "kinetic_energy": "Al 95%", "motion": "stretches Al–O"}, {"frequency_cm-1": 214, "symmetry": "Au", "relative_intensity": null, "raman_active": false, "kinetic_energy": "Al 48%, O 43%"}, {"frequency_cm-1": 223, "symmetry": "B2g", "relative_intensity": null, "raman_active": true, "kinetic_energy": "O 63%, Al 37%"}, {"frequency_cm-1": 231, "symmetry": "Ag", "relative_intensity": null, "raman_active": true, "kinetic_energy": "Ge 64%, O 31%"}, {"frequency_cm-1": 244, "symmetry": "Au", "relative_intensity": null, "raman_active": false, "kinetic_energy": "O 89%"}, {"frequency_cm-1": 252, "symmetry": "B3u (∥ a)", "relative_intensity": 13, "raman_active": false, "kinetic_energy": "O 68%, Al 22%"}, {"frequency_cm-1": 253, "symmetry": "B1g", "relative_intensity": null, "raman_active": true, "kinetic_energy": "Ge 53%, O 45%"}, {"frequency_cm-1": 256, "symmetry": "B1u (∥ c)", "relative_intensity": 0, "raman_active": false, "kinetic_energy": "O 46%, Al 32%, Ge 22%"}, {"frequency_cm-1": 262, "symmetry": "B2u (∥ b)", "relative_intensity": 6, "raman_active": false, "kinetic_energy": "Al 45%, O 39%, Ge 17%"}, {"frequency_cm-1": 280, "symmetry": "B2g", "relative_intensity": null, "raman_active": true, "kinetic_energy": "O 57%, Al 39%"}, {"frequency_cm-1": 285, "symmetry": "B3g", "relative_intensity": null, "raman_active": true, "kinetic_energy": "O 60%, Al 32%"}, {"frequency_cm-1": 287, "symmetry": "Au", "relative_intensity": null, "raman_active": false, "kinetic_energy": "O 84%"}, {"frequency_cm-1": 295, "symmetry": "Ag", "relative_intensity": null, "raman_active": true, "kinetic_energy": "O 75%, Al 18%"}, {"frequency_cm-1": 295, "symmetry": "B3u (∥ a)", "relative_intensity": 13, "raman_active": false, "kinetic_energy": "Al 46%, O 44%"}, {"frequency_cm-1": 299, "symmetry": "B1g", "relative_intensity": null, "raman_active": true, "kinetic_energy": "O 54%, Ge 42%"}, {"frequency_cm-1": 322, "symmetry": "B1g", "relative_intensity": null, "raman_active": true, "kinetic_energy": "O 79%, Al 15%"}, {"frequency_cm-1": 330, "symmetry": "Ag", "relative_intensity": null, "raman_active": true, "kinetic_energy": "O 58%, Al 30%"}, {"frequency_cm-1": 337, "symmetry": "B1u (∥ c)", "relative_intensity": 2, "raman_active": false, "kinetic_energy": "O 73%"}, {"frequency_cm-1": 340, "symmetry": "B2u (∥ b)", "relative_intensity": 2, "raman_active": false, "kinetic_energy": "O 55%, Al 41%"}, {"frequency_cm-1": 342, "symmetry": "B2g", "relative_intensity": null, "raman_active": true, "kinetic_energy": "O 49%, Al 41%"}, {"frequency_cm-1": 346, "symmetry": "B3u (∥ a)", "relative_intensity": 1, "raman_active": false, "kinetic_energy": "O 59%, Al 32%"}, {"frequency_cm-1": 352, "symmetry": "B1g", "relative_intensity": null, "raman_active": true, "kinetic_energy": "Al 64%, O 36%"}, {"frequency_cm-1": 357, "symmetry": "B3g", "relative_intensity": null, "raman_active": true, "kinetic_energy": "O 59%, Al 41%"}, {"frequency_cm-1": 360, "symmetry": "Ag", "relative_intensity": null, "raman_active": true, "kinetic_energy": "O 61%, Al 30%"}, {"frequency_cm-1": 363, "symmetry": "Ag", "relative_intensity": null, "raman_active": true, "kinetic_energy": "O 91%"}, {"frequency_cm-1": 365, "symmetry": "B2u (∥ b)", "relative_intensity": 2, "raman_active": false, "kinetic_energy": "O 55%, Ge 29%, Al 16%"}, {"frequency_cm-1": 382, "symmetry": "B1u (∥ c)", "relative_intensity": 13, "raman_active": false, "kinetic_energy": "O 85%"}, {"frequency_cm-1": 389, "symmetry": "B2u (∥ b)", "relative_intensity": 25, "raman_active": false, "kinetic_energy": "O 48%, Al 46%"}, {"frequency_cm-1": 393, "symmetry": "B3u (∥ a)", "relative_intensity": 59, "raman_active": false, "kinetic_energy": "O 71%, Al 25%", "motion": "stretches Al–O"}, {"frequency_cm-1": 401, "symmetry": "B2g", "relative_intensity": null, "raman_active": true, "kinetic_energy": "Al 54%, O 45%", "motion": "stretches Al–O"}, {"frequency_cm-1": 406, "symmetry": "B3g", "relative_intensity": null, "raman_active": true, "kinetic_energy": "O 64%, Al 33%", "motion": "stretches Al–O"}, {"frequency_cm-1": 415, "symmetry": "B1g", "relative_intensity": null, "raman_active": true, "kinetic_energy": "O 71%, Al 23%"}, {"frequency_cm-1": 416, "symmetry": "B3g", "relative_intensity": null, "raman_active": true, "kinetic_energy": "O 69%, Al 26%", "motion": "stretches Al–O"}, {"frequency_cm-1": 419, "symmetry": "B2u (∥ b)", "relative_intensity": 46, "raman_active": false, "kinetic_energy": "O 71%, Al 19%", "motion": "stretches Al–O"}, {"frequency_cm-1": 423, "symmetry": "B2g", "relative_intensity": null, "raman_active": true, "kinetic_energy": "O 85%", "motion": "stretches Al–O"}, {"frequency_cm-1": 432, "symmetry": "Au", "relative_intensity": null, "raman_active": false, "kinetic_energy": "O 66%, Al 29%"}, {"frequency_cm-1": 469, "symmetry": "B3u (∥ a)", "relative_intensity": 9, "raman_active": false, "kinetic_energy": "O 48%, Al 40%"}, {"frequency_cm-1": 494, "symmetry": "Ag", "relative_intensity": null, "raman_active": true, "kinetic_energy": "Al 48%, O 43%"}, {"frequency_cm-1": 494, "symmetry": "B1g", "relative_intensity": null, "raman_active": true, "kinetic_energy": "Al 51%, O 47%"}, {"frequency_cm-1": 501, "symmetry": "B3u (∥ a)", "relative_intensity": 5, "raman_active": false, "kinetic_energy": "O 55%, Al 45%"}, {"frequency_cm-1": 522, "symmetry": "B2u (∥ b)", "relative_intensity": 2, "raman_active": false, "kinetic_energy": "O 49%, Al 48%"}, {"frequency_cm-1": 527, "symmetry": "Au", "relative_intensity": null, "raman_active": false, "kinetic_energy": "O 74%, Al 22%", "motion": "stretches Al–O"}, {"frequency_cm-1": 534, "symmetry": "B1u (∥ c)", "relative_intensity": 2, "raman_active": false, "kinetic_energy": "Al 51%, O 38%", "motion": "stretches Al–O"}, {"frequency_cm-1": 537, "symmetry": "Ag", "relative_intensity": null, "raman_active": true, "kinetic_energy": "O 80%, Al 20%", "motion": "stretches Al–O"}, {"frequency_cm-1": 545, "symmetry": "Au", "relative_intensity": null, "raman_active": false, "kinetic_energy": "O 55%, Al 45%", "motion": "stretches Al–O"}, {"frequency_cm-1": 550, "symmetry": "B1u (∥ c)", "relative_intensity": 100, "raman_active": false, "kinetic_energy": "Al 52%, O 47%", "motion": "stretches Al–O"}, {"frequency_cm-1": 572, "symmetry": "B2g", "relative_intensity": null, "raman_active": true, "kinetic_energy": "O 45%, Al 44%", "motion": "stretches Al–O"}, {"frequency_cm-1": 574, "symmetry": "B3g", "relative_intensity": null, "raman_active": true, "kinetic_energy": "O 51%, Al 41%", "motion": "stretches Al–O"}, {"frequency_cm-1": 574, "symmetry": "B3u (∥ a)", "relative_intensity": 1, "raman_active": false, "kinetic_energy": "O 68%, Al 31%", "motion": "stretches Al–O"}, {"frequency_cm-1": 578, "symmetry": "B2u (∥ b)", "relative_intensity": 61, "raman_active": false, "kinetic_energy": "O 72%, Al 27%", "motion": "stretches Al–O"}, {"frequency_cm-1": 588, "symmetry": "B1g", "relative_intensity": null, "raman_active": true, "kinetic_energy": "Al 50%, O 49%", "motion": "stretches Al–O"}, {"frequency_cm-1": 599, "symmetry": "B3g", "relative_intensity": null, "raman_active": true, "kinetic_energy": "O 83%", "motion": "stretches Al–O"}, {"frequency_cm-1": 599, "symmetry": "B2g", "relative_intensity": null, "raman_active": true, "kinetic_energy": "O 89%", "motion": "stretches Al–O"}, {"frequency_cm-1": 604, "symmetry": "Ag", "relative_intensity": null, "raman_active": true, "kinetic_energy": "Al 77%, O 21%", "motion": "stretches Al–O"}, {"frequency_cm-1": 614, "symmetry": "B1g", "relative_intensity": null, "raman_active": true, "kinetic_energy": "Al 54%, O 45%", "motion": "stretches Al–O"}, {"frequency_cm-1": 638, "symmetry": "B1u (∥ c)", "relative_intensity": 0, "raman_active": false, "kinetic_energy": "O 96%", "motion": "stretches Al–O"}, {"frequency_cm-1": 645, "symmetry": "Ag", "relative_intensity": null, "raman_active": true, "kinetic_energy": "Al 46%, O 42%", "motion": "stretches Al–O"}, {"frequency_cm-1": 650, "symmetry": "Au", "relative_intensity": null, "raman_active": false, "kinetic_energy": "O 74%, Al 21%", "motion": "stretches Al–O"}, {"frequency_cm-1": 651, "symmetry": "B2u (∥ b)", "relative_intensity": 22, "raman_active": false, "kinetic_energy": "O 60%, Al 38%", "motion": "stretches Al–O"}, {"frequency_cm-1": 667, "symmetry": "B1g", "relative_intensity": null, "raman_active": true, "kinetic_energy": "O 80%, Al 15%", "motion": "stretches Al–O"}, {"frequency_cm-1": 668, "symmetry": "B3u (∥ a)", "relative_intensity": 20, "raman_active": false, "kinetic_energy": "O 55%, Al 34%", "motion": "stretches Al–O"}, {"frequency_cm-1": 716, "symmetry": "B2u (∥ b)", "relative_intensity": 1, "raman_active": false, "kinetic_energy": "O 73%", "motion": "stretches Al–O"}, {"frequency_cm-1": 741, "symmetry": "B3u (∥ a)", "relative_intensity": 0, "raman_active": false, "kinetic_energy": "O 85%", "motion": "stretches Al–O and Ge–O"}, {"frequency_cm-1": 748, "symmetry": "B2u (∥ b)", "relative_intensity": 0, "raman_active": false, "kinetic_energy": "O 85%", "motion": "stretches Ge–O and Al–O"}, {"frequency_cm-1": 753, "symmetry": "B3u (∥ a)", "relative_intensity": 62, "raman_active": false, "kinetic_energy": "O 78%, Al 16%", "motion": "stretches Al–O"}, {"frequency_cm-1": 770, "symmetry": "Ag", "relative_intensity": null, "raman_active": true, "kinetic_energy": "O 93%", "motion": "stretches Al–O"}, {"frequency_cm-1": 775, "symmetry": "B1g", "relative_intensity": null, "raman_active": true, "kinetic_energy": "O 91%", "motion": "stretches Al–O"}, {"frequency_cm-1": 794, "symmetry": "Au", "relative_intensity": null, "raman_active": false, "kinetic_energy": "O 85%", "motion": "stretches Ge–O"}, {"frequency_cm-1": 795, "symmetry": "B2g", "relative_intensity": null, "raman_active": true, "kinetic_energy": "O 85%", "motion": "stretches Ge–O"}, {"frequency_cm-1": 795, "symmetry": "B3g", "relative_intensity": null, "raman_active": true, "kinetic_energy": "O 86%", "motion": "stretches Ge–O"}, {"frequency_cm-1": 795, "symmetry": "B1u (∥ c)", "relative_intensity": 65, "raman_active": false, "kinetic_energy": "O 86%", "motion": "stretches Ge–O"}, {"frequency_cm-1": 829, "symmetry": "B3u (∥ a)", "relative_intensity": 8, "raman_active": false, "kinetic_energy": "O 83%", "motion": "stretches Ge–O and Al–O"}, {"frequency_cm-1": 844, "symmetry": "Ag", "relative_intensity": null, "raman_active": true, "kinetic_energy": "O 91%", "motion": "stretches Ge–O and Al–O"}, {"frequency_cm-1": 851, "symmetry": "B2u (∥ b)", "relative_intensity": 22, "raman_active": false, "kinetic_energy": "O 90%", "motion": "stretches Ge–O and Al–O"}, {"frequency_cm-1": 856, "symmetry": "Ag", "relative_intensity": null, "raman_active": true, "kinetic_energy": "O 96%", "motion": "stretches Ge–O"}, {"frequency_cm-1": 866, "symmetry": "B3u (∥ a)", "relative_intensity": 0, "raman_active": false, "kinetic_energy": "O 94%", "motion": "stretches Ge–O"}, {"frequency_cm-1": 872, "symmetry": "B2u (∥ b)", "relative_intensity": 12, "raman_active": false, "kinetic_energy": "O 84%", "motion": "stretches Al–O and Ge–O"}, {"frequency_cm-1": 880, "symmetry": "B1g", "relative_intensity": null, "raman_active": true, "kinetic_energy": "O 87%", "motion": "stretches Ge–O and Al–O"}, {"frequency_cm-1": 892, "symmetry": "B1g", "relative_intensity": null, "raman_active": true, "kinetic_energy": "O 87%", "motion": "stretches Ge–O"}, {"frequency_cm-1": 992, "symmetry": "Ag", "relative_intensity": null, "raman_active": true, "kinetic_energy": "O 95%", "motion": "stretches Ge–O"}, {"frequency_cm-1": 1005, "symmetry": "B1g", "relative_intensity": null, "raman_active": true, "kinetic_energy": "O 93%", "motion": "stretches Ge–O"}]}, "structure": {"cell": {"a": 7.933, "b": 8.048, "c": 5.664}, "sites": [["Al", "4e", 0, 0, 0.2431], ["Al", "4g", 0.1287, 0.3622, 0], ["Ge", "4g", 0.2461, 0.7531, 0], ["O", "4g", 0.0717, 0.1387, 0], ["O", "4g", 0.0973, 0.5969, 0], ["O", "4g", 0.4328, 0.6359, 0], ["O", "8h", 0.2281, 0.8775, 0.2512]], "relaxed_in": "r²SCAN", "starting_structure": "a calculated one from the Alexandria database"}, "ground_state": {"method": "r²SCAN", "program": "dft", "energy_above_hull_meV_per_atom": 22, "magnetic_order": "none"}, "notes_on_the_results": {"notes": ["The Born charges, as means over directions and each element's atoms, are 2.97 for Al, 3.25 for Ge and −1.84 for O.", "The lowest vibration at Γ, at 26i cm⁻¹, is too near zero to tell whether the crystal would distort.", "The remaining notes are on the crystal's structure and ground state.", "The crystal lies 22 meV per atom above another structure of this formula, one built by analogy with a form of Al₂SiO₅, in space group P-1."]}, "run_times": {"this_property": ["r²SCAN DFPT Γ-point phonons, permittivity and Born charges with their ground state (32 atoms, 24 k-points, 96-point k-mesh for the field's response in a reduced basis): 8.5 min on 16 vCPUs (AMD EPYC)."]}}